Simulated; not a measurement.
{"formula": "V2Co9Pd", "space_group": "P4/mmm", "property": "magnetic ground state among collinear orders", "method": {"name": "r²SCAN", "program": "dft", "known_error": "On metals of V to Ni other than oxides and halides in our tests, it told rightly whether a magnet has a net moment or is an antiferromagnet in 82 of 96, made strong magnets' net moments 14% too large on average, and gave moments to 13 of 22 that have no magnetic order. Its competing phases and elements may have used any of our builds. Put on one zero, their energies agreed within 0.13 meV per atom in nine of ten, but about one magnetic run in fifty ended in another state."}, "notes": ["The moments are spins alone, and a site's is that within a sphere whose radius is about 0.4 of its atom's shortest bond.", "A label such as Co1 counts that element's sites, in the structure's order.", "Moments that are too large can reverse the polarisation's sign, as they do in iron.", "r²SCAN puts the magnetic metals Cr, Fe and Co too low in energy beside many of their compounds, so one that has been made can seem unstable, most of all where that element is among its competing phases.", "In our tests r²SCAN made most magnetic metals' net moments too large, a few by over half. A weak moment can be several times too large, and even a large one may not be real."], "caution": "Some of these results are doubtful; see the notes after them.", "values": {"magnetic_order": "ferrimagnetic", "kind_of_order_is_decided_in_this_method": true, "net_moment_μB_per_formula_unit": 10.4, "magnetisation_T": 0.89, "site_moments_μB": {"V": -1.32, "Co1": 1.93, "Co2": 1.08, "Co3": 1.42, "Co4": 1.79, "Pd": 0.33}, "spin_polarisation_at_fermi_level_percent": -80, "list_of_orders": [{"order": "the ground state's order (spins opposed in all of the Co2–V pairs at 2.48 Å, none of the Co3–Co4 pairs at 2.51 Å, all of the Co4–V pairs at 2.52 Å, none of the Co1–Co4 pairs at 2.57 Å and none of the Co1–Co2 pairs at 5.62 Å)", "energy_meV_per_magnetic_atom": 0}, {"order": "spins opposed in all of the Co2–V pairs at 2.48 Å, 1/4 of the Co3–Co4 pairs at 2.51 Å, 3/4 of the Co4–V pairs at 2.52 Å, 1/4 of the Co1–Co4 pairs at 2.57 Å and none of the Co1–Co2 pairs at 5.62 Å (0.8 to 1.3 μB on V)", "energy_meV_per_magnetic_atom": 51}, {"order": "spins opposed in all of the Co2–V pairs at 2.48 Å, 1/4 of the Co3–Co4 pairs at 2.51 Å, 3/4 of the Co4–V pairs at 2.52 Å, 1/4 of the Co1–Co4 pairs at 2.57 Å and none of the Co1–Co2 pairs at 5.62 Å (0.8 to 1.2 μB on V)", "energy_meV_per_magnetic_atom": 52}]}, "structure": {"cell": {"a": 3.582, "c": 10.648}, "sites": [["V", "2g", 0, 0, 0.3395], ["Co", "1c", 0.5, 0.5, 0], ["Co", "2e", 0, 0.5, 0.5], ["Co", "2h", 0.5, 0.5, 0.3376], ["Co", "4i", 0, 0.5, 0.173], ["Pd", "1a", 0, 0, 0]], "relaxed_in": "r²SCAN", "starting_structure": "a calculated one from the Alexandria database"}, "ground_state": {"method": "r²SCAN", "program": "dft", "energy_above_hull_meV_per_atom": 109}, "notes_on_the_results": {"notes": ["By their coarse meshes of k-points, the list's energies can be several meV off.", "The polarisation is averaged over about 0.1 eV, and is negative since it favours the minority spin.", "Spins are opposed in all of the Co2–V pairs at 2.48 Å and in none of the Co2–Co3 pairs at 2.49 Å.", "This is the lowest state found from 85 collinear starts. The list's distances and energies, per V or Co atom, are from rougher runs with fewer k-points, on the structure relaxed from parallel spins. Some spins of a parallel start turned over by themselves, so there is no relaxed parallel state to compare with. The list leaves out further states, from +52 up."]}}